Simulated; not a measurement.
{"material": "amorphous SiO₂/largely crystalline HfO₂ with an oxide layer of 75% Te and 25% Dy", "family": "dipole layers between amorphous silica and largely crystalline hafnia", "design": {"dopant": "Te", "codopant": "Dy", "share": 25}, "added_cations_1e14_per_cm2": {"Dy": 1.81, "Te": 5.44}, "method": "Learned potentials made this structure. NEP89 quenched the two films, and PET-MAD relaxed them, and then, with every mass set to 25 u, melted the middle of the stack at 5000 K, held it at 3200 K for 4.5 ps, cooled it to 1400 K in 9 ps and then to 100 K, and relaxed it. r²SCAN in our DFT code at 500 eV (PAW, Γ point, dipole correction) then relaxed it for up to 12 steps, towards 0.12 eV/Å. Atoms tagged 0 stayed where the potentials put them, and those tagged 2 moved as one body. The undoped stacks' and crystalline oxides' values were calculated beforehand in our DFT code, with the same PAW files. A threshold shift is the vacuum step of a blank, which is the same stack with a layer of HfO₂, less this stack's. The learned potential is poor for open 4f shells, so it melted Y in place of Dy, and only the DFT relaxation tells the two apart. There Dy is trivalent, with its 4f electrons held in the core, so their levels are left out of the gap.", "check_against_measurements": "This method missed its check: for six elements, differences between mean shifts were 0.32 V off, where 0.25 was allowed and predicting no change gives 0.44. That supports a large change's direction, and not its size. The other quantities are unchecked. Measured with Dy alone, in other stacks: about −0.25 V from a 1 nm cap, of which an unknown share reached the interface (Van Elshocht et al., Journal of Vacuum Science and Technology B 27, 209, 2009). No measured shift was compared for Te.", "limits": "There is no silicon channel, gate metal or fixed charge, and the layer was put at the interface by hand. The potentials have no explicit long-range electrostatics. PET-MAD's energies favour large dipoles more than r²SCAN's do, so it probably exaggerates differences between layers. The slab's free faces can set its gap. The melt's height is fixed by an assumed volume for each oxide, which the added thickness mostly repeats.", "note": "This is one small glass. Its step scatters from glass to glass by 0.6 to 1.2 V, depending on the layer, so only the mean of many is a prediction. A state's shares are as our DFT code divides it among the atoms, and another division would give other shares.", "caution": "Some of these results are doubtful; see the notes after them.", "zero_of_the_shifts": "The blank only adds HfO₂ to HfO₂, which should shift nothing, yet its vacuum step lies 0.26 ± 0.05 V from that of the stack with no layer, for an unknown cause. So the zero of these shifts is unsure by about that much, and those from the blank were mostly more negative than the measured ones.", "threshold_shift_of_all_cells_V": {"mean": -0.775, "standard_error": 0.076, "cells": 127, "mean_from_the_stack_with_no_layer": -0.503}, "r2SCAN": {"vacuum_step_hafnia_less_silica_eV": -0.87, "slab_gap_eV": 3.597, "highest_filled_state_shares": {"Si": 0.0, "O": 0.95, "Hf": 0.05, "Te": 0.0, "Dy": 0.0}, "lowest_empty_state_shares": {"Si": 0.01, "O": 0.45, "Hf": 0.03, "Te": 0.51, "Dy": 0.0}, "threshold_shift_V": -0.397, "largest_force_left_eV_per_angstrom": 0.108, "dopants": {"Dy": {"effective_coordination_number": 5.59, "oxygen_bond_angstrom": 2.248, "share_of_its_oxygens_on_Si": 0.23, "share_of_its_oxygens_on_Hf": 0.69}, "Te": {"effective_coordination_number": 3.37, "oxygen_bond_angstrom": 1.931, "share_of_its_oxygens_on_Si": 0.16, "share_of_its_oxygens_on_Hf": 0.68}}, "Si_O_Si_bridges": 45, "oxygens_on_one_Si": 6, "O_O_bonds": 0}, "structure_from_the_learned_potentials": {"cell_angstrom": [10.5, 10.5, 30.0], "elements": "Si O Si O O O O O O Si O O Si O O O Si O O O Si O O O Si O O O O O Si O Si Si Si Si Si Si O O O O O Si Si O O O Si O O Si O Si Si O O Si O Si O O O O Si O O O O O Si O O O O Hf O O O O Hf O O Hf O Hf Hf O O O O O Hf O Hf O Hf O Hf Hf Hf O Hf O Hf O Hf O Hf O O Hf O O Hf O Hf O O O O O O Hf Hf Hf Hf O O O O Hf O O O O O O O O O Hf O O Te Te O O O O O O O Te O O O O O Dy Te Dy O O O Te Te", "tags": "11010110011110111000000011111010111100011100100100101001100110111001000112222112122212121111211211121212221122211211221112111221122222221111221211111111111111111111111", "positions_angstrom": [[1.149, 2.547, 13.754], [0.035, 2.829, 14.933], [9.562, 9.841, 6.592], [10.029, 6.823, 11.605], [8.583, 8.67, 5.984], [9.743, 4.446, 10.591], [1.401, 1.182, 12.815], [3.155, 3.699, 8.147], [9.185, 4.072, 5.888], [3.223, 5.614, 11.378], [2.208, 0.209, 10.233], [10.425, 9.232, 12.186], [7.855, 7.834, 9.72], [2.905, 9.26, 7.88], [3.906, 8.718, 10.296], [5.451, 3.178, 9.958], [2.576, 9.268, 9.516], [1.441, 1.63, 7.583], [7.373, 2.01, 6.067], [2.531, 6.176, 7.597], [7.741, 3.559, 6.518], [5.068, 5.57, 7.877], [2.299, 7.861, 5.657], [6.284, 1.317, 8.338], [2.545, 0.641, 11.797], [1.321, 2.991, 9.915], [9.308, 8.56, 9.818], [3.369, 6.978, 12.251], [6.831, 0.233, 12.13], [8.574, 0.166, 7.609], [6.725, 9.151, 12.183], [7.752, 3.458, 8.174], [3.892, 8.493, 11.916], [6.814, 2.577, 9.23], [4.795, 2.992, 11.463], [7.398, 1.738, 12.01], [7.122, 0.737, 7.082], [2.515, 6.272, 5.98], [0.587, 4.054, 7.603], [2.992, 9.717, 12.508], [8.468, 2.11, 13.092], [3.786, 5.822, 9.902], [2.121, 0.061, 5.679], [1.067, 1.28, 6.014], [8.896, 5.634, 11.31], [4.037, 5.784, 5.503], [10.129, 0.573, 5.68], [1.358, 8.281, 10.04], [3.575, 5.255, 8.432], [0.416, 9.106, 7.104], [7.938, 6.28, 10.158], [7.108, 8.424, 6.683], [7.811, 8.468, 13.189], [5.492, 5.781, 6.317], [1.964, 9.177, 6.554], [6.845, 8.601, 10.688], [5.295, 8.623, 12.686], [1.657, 3.068, 8.319], [7.347, 8.009, 8.243], [0.718, 4.009, 11.042], [4.06, 4.353, 11.992], [6.373, 9.893, 6.524], [9.529, 10.025, 14.837], [3.764, 1.74, 11.639], [10.472, 8.215, 10.876], [0.985, 2.749, 5.305], [1.237, 5.369, 5.432], [7.753, 2.068, 10.45], [6.233, 7.219, 6.051], [6.572, 4.59, 5.99], [0.334, 4.105, 6.002], [6.085, 1.765, 19.204], [7.595, 6.825, 21.037], [2.428, 8.171, 22.875], [0.665, 3.237, 24.69], [4.176, 7.057, 23.161], [5.922, 5.65, 22.676], [0.598, 1.606, 21.103], [4.225, 1.264, 20.981], [7.681, 0.43, 24.626], [6.092, 0.315, 20.584], [4.172, 3.241, 24.688], [0.671, 0.428, 24.632], [4.17, 1.806, 23.163], [0.704, 3.552, 12.572], [0.676, 7.054, 23.168], [9.507, 5.508, 20.514], [7.668, 3.24, 24.686], [7.752, 4.295, 20.782], [6.386, 5.377, 15.33], [5.132, 0.196, 15.008], [6.211, 4.215, 18.669], [9.419, 4.39, 24.263], [0.649, 4.413, 20.172], [5.922, 5.386, 20.547], [2.415, 0.394, 22.678], [9.488, 0.338, 20.565], [5.741, 9.303, 19.215], [7.678, 8.123, 19.342], [2.418, 4.389, 24.263], [4.141, 7.796, 19.058], [5.92, 2.922, 22.868], [3.887, 1.755, 15.576], [4.169, 5.681, 24.629], [0.666, 1.804, 23.161], [4.183, 8.489, 24.69], [7.01, 5.763, 17.264], [0.734, 6.788, 21.078], [5.922, 4.391, 24.257], [7.676, 8.49, 24.688], [5.927, 8.174, 22.866], [7.74, 2.978, 19.285], [5.383, 3.113, 15.062], [9.42, 5.65, 22.682], [2.299, 5.401, 20.561], [8.818, 4.573, 18.395], [9.43, 9.642, 24.259], [9.43, 8.172, 22.874], [0.601, 9.699, 20.535], [7.789, 9.613, 20.77], [6.061, 6.746, 19.09], [0.681, 8.486, 24.695], [9.408, 7.022, 19.232], [4.256, 2.658, 18.878], [2.271, 0.499, 20.53], [7.672, 1.806, 23.157], [5.929, 9.639, 24.258], [9.296, 1.594, 18.876], [8.592, 2.573, 16.671], [5.924, 0.397, 22.676], [7.668, 5.682, 24.635], [7.676, 7.057, 23.162], [4.173, 0.43, 24.631], [2.418, 2.918, 22.878], [9.425, 0.396, 22.671], [2.413, 5.646, 22.68], [0.927, 8.723, 17.013], [2.536, 1.758, 19.026], [4.243, 6.78, 20.951], [4.622, 0.902, 17.383], [0.67, 5.679, 24.64], [2.428, 9.639, 24.263], [7.744, 1.638, 21.022], [9.419, 2.924, 22.869], [4.516, 4.814, 15.639], [9.606, 8.525, 13.825], [4.858, 5.943, 17.147], [2.98, 9.222, 19.748], [7.556, 7.609, 17.315], [8.827, 5.054, 15.804], [2.33, 0.366, 15.814], [3.761, 8.644, 17.077], [7.365, 0.486, 16.998], [9.245, 0.51, 17.191], [3.774, 3.396, 16.988], [2.469, 6.596, 18.943], [2.607, 2.782, 14.428], [6.102, 2.73, 12.403], [9.181, 9.614, 18.619], [7.672, 3.795, 14.174], [9.99, 3.876, 16.694], [0.788, 8.122, 19.15], [1.68, 5.304, 11.128], [8.158, 5.184, 12.632], [4.043, 4.215, 20.229], [2.324, 9.01, 15.844], [5.69, 9.968, 16.688]]}, "structure_after_r2SCAN": {"cell_angstrom": [10.5, 10.5, 30.0], "elements": "Si O Si O O O O O O Si O O Si O O O Si O O O Si O O O Si O O O O O Si O Si Si Si Si Si Si O O O O O Si Si O O O Si O O Si O Si Si O O Si O Si O O O O Si O O O O O Si O O O O Hf O O O O Hf O O Hf O Hf Hf O O O O O Hf O Hf O Hf O Hf Hf Hf O Hf O Hf O Hf O Hf O O Hf O O Hf O Hf O O O O O O Hf Hf Hf Hf O O O O Hf O O O O O O O O O Hf O O Te Te O O O O O O O Te O O O O O Dy Te Dy O O O Te Te", "tags": "11010110011110111000000011111010111100011100100100101001100110111001000112222112122212121111211211121212221122211211221112111221122222221111221211111111111111111111111", "positions_angstrom": [[1.523, 2.362, 13.739], [0.42, 2.506, 14.921], [9.562, 9.841, 6.592], [10.095, 6.751, 11.492], [8.583, 8.67, 5.984], [9.869, 4.278, 10.718], [1.634, 1.024, 12.788], [3.155, 3.699, 8.147], [9.185, 4.072, 5.888], [3.323, 5.568, 11.398], [2.347, 0.11, 10.218], [10.539, 9.125, 12.086], [8.082, 7.716, 9.605], [2.905, 9.26, 7.88], [4.103, 8.65, 10.226], [5.525, 3.213, 9.937], [2.72, 9.181, 9.508], [1.441, 1.63, 7.583], [7.373, 2.01, 6.067], [2.531, 6.176, 7.597], [7.741, 3.559, 6.518], [5.068, 5.57, 7.877], [2.299, 7.861, 5.657], [6.284, 1.317, 8.338], [2.763, 0.546, 11.744], [1.419, 2.955, 9.925], [9.538, 8.448, 9.608], [3.537, 6.944, 12.235], [6.988, 0.137, 11.937], [8.574, 0.166, 7.609], [6.989, 9.071, 12.22], [7.752, 3.458, 8.174], [4.134, 8.416, 11.848], [6.85, 2.567, 9.214], [4.91, 2.961, 11.437], [7.524, 1.656, 11.927], [7.122, 0.737, 7.082], [2.515, 6.272, 5.98], [0.587, 4.054, 7.603], [3.279, 9.658, 12.455], [8.607, 2.058, 12.99], [3.807, 5.794, 9.902], [2.121, 0.061, 5.679], [1.067, 1.28, 6.014], [8.988, 5.558, 11.154], [4.037, 5.784, 5.503], [10.129, 0.573, 5.68], [1.557, 8.151, 10.046], [3.575, 5.255, 8.432], [0.416, 9.106, 7.104], [8.224, 6.12, 9.827], [7.108, 8.424, 6.683], [8.015, 8.687, 13.433], [5.492, 5.781, 6.317], [1.964, 9.177, 6.554], [7.289, 8.307, 10.855], [5.536, 8.507, 12.63], [1.657, 3.068, 8.319], [7.347, 8.009, 8.243], [0.874, 3.923, 11.118], [4.171, 4.307, 11.988], [6.373, 9.893, 6.524], [10.194, 9.826, 14.794], [3.908, 1.693, 11.547], [10.612, 8.121, 10.771], [0.985, 2.749, 5.305], [1.237, 5.369, 5.432], [7.838, 2.043, 10.377], [6.233, 7.219, 6.051], [6.572, 4.59, 5.99], [0.334, 4.105, 6.002], [7.029, 1.573, 18.925], [8.59, 6.735, 20.781], [3.382, 8.041, 22.601], [1.619, 3.108, 24.416], [5.131, 6.927, 22.888], [6.877, 5.521, 22.402], [1.565, 1.465, 20.836], [5.18, 1.153, 20.675], [8.635, 0.301, 24.353], [7.057, 0.149, 20.313], [5.127, 3.112, 24.414], [1.626, 0.299, 24.359], [5.125, 1.676, 22.89], [1.017, 3.422, 12.624], [1.631, 6.924, 22.894], [10.379, 5.446, 20.248], [8.623, 3.11, 24.412], [8.65, 4.181, 20.479], [6.746, 5.438, 15.233], [5.766, 0.317, 14.764], [6.973, 4.025, 18.44], [10.374, 4.26, 23.989], [1.495, 4.311, 19.865], [6.814, 5.213, 20.315], [3.37, 0.264, 22.404], [10.453, 0.256, 20.304], [6.648, 9.138, 18.962], [8.632, 8.007, 19.036], [3.373, 4.259, 23.989], [5.088, 7.59, 18.756], [6.875, 2.792, 22.594], [4.426, 1.732, 15.501], [5.124, 5.551, 24.356], [1.621, 1.674, 22.887], [5.138, 8.36, 24.416], [7.716, 5.682, 17.051], [1.66, 6.676, 20.806], [6.876, 4.261, 23.983], [8.631, 8.36, 24.414], [6.882, 8.044, 22.593], [8.611, 2.839, 18.97], [5.72, 3.24, 14.868], [10.374, 5.52, 22.408], [3.153, 5.259, 20.293], [9.519, 4.647, 18.106], [10.384, 9.512, 23.985], [10.385, 8.042, 22.601], [1.515, 9.568, 20.195], [8.769, 9.501, 20.434], [7.072, 6.583, 18.888], [1.636, 8.357, 24.422], [10.355, 6.95, 18.938], [5.175, 2.496, 18.787], [3.21, 0.304, 20.25], [8.626, 1.676, 22.883], [6.884, 9.509, 23.984], [10.208, 1.479, 18.646], [9.152, 2.577, 16.756], [6.879, 0.267, 22.402], [8.622, 5.553, 24.361], [8.631, 6.927, 22.888], [5.128, 0.301, 24.358], [3.372, 2.788, 22.604], [10.38, 0.267, 22.398], [3.368, 5.516, 22.406], [1.823, 8.291, 16.587], [3.435, 1.597, 18.79], [5.194, 6.668, 20.664], [5.438, 0.873, 17.173], [1.625, 5.549, 24.366], [3.383, 9.51, 23.99], [8.67, 1.517, 20.757], [10.373, 2.794, 22.596], [4.937, 4.878, 15.727], [9.872, 8.382, 13.768], [5.52, 5.934, 17.237], [3.883, 9.058, 19.391], [8.365, 7.486, 17.006], [9.224, 4.878, 15.464], [3.022, 0.191, 15.718], [4.629, 8.564, 16.751], [8.215, 0.289, 16.72], [10.087, 0.425, 16.918], [4.429, 3.379, 16.967], [3.357, 6.438, 18.699], [2.992, 2.612, 14.38], [6.223, 2.636, 12.339], [10.138, 9.491, 18.214], [7.785, 3.828, 13.944], [10.493, 3.868, 16.418], [1.752, 7.985, 18.805], [1.764, 5.273, 11.21], [8.067, 5.261, 12.403], [4.943, 4.073, 20.103], [3.196, 8.852, 15.517], [6.456, 9.982, 16.36]]}, "notes_on_the_results": {"known_limit": "Where our DFT code holds a lanthanide's 4f shell in the core, it uses pslibrary's PAW files with an added f projector. That projector was set by agreement with VASP, so a repeat in VASP isn't wholly independent. "}, "run_times": ["melt and quench of 2 cells with the learned potential PET-MAD, 64 runs (167 atoms): 2,079 to 9,464 s each on 4 vCPUs (AMD EPYC, Intel Xeon).", "r²SCAN relaxation in our DFT code, 127 runs (167 atoms): 166 to 764 s each on 16 vCPUs (AMD EPYC, Intel Xeon).", "HSE06 single point in our DFT code, 4 runs (167 atoms): 463 to 773 s each on 16 vCPUs (AMD EPYC)."]}